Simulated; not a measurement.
{"formula": "Co3Ni4Ir2", "space_group": "C2/m", "property": "Bader charges", "method": {"name": "r²SCAN, with Bader's analysis of the density", "program": "our DFT code", "known_error": "In our tests on over 100 crystals, our DFT code's and VASP's mean charges of an element differed by 0.01 e in the median, and by about 0.3 e at most, in perchlorates, where our DFT code's match a calculation with all the electrons."}, "notes": ["Sites are numbered by element in the order of the structure's list, and are given only where an element's atoms differ by 0.05 e or more.", "A Bader charge is not an oxidation state: in a salt it's usually smaller, and in an alloy it also counts how the atoms share the space.", "Our own script averages the atoms' charges, and gives any maximum of the density on a bond between two like atoms of a non-metal or metalloid to those atoms.", "Electrons between the atoms, as in an electride, count as an atom's unless the density has a maximum there.", "The values leave out spin–orbit coupling.", "The remaining notes are on the crystal's structure and ground state.", "r²SCAN puts the magnetic metals Cr, Fe and Co too low in energy beside many of their compounds, so one that has been made can seem unstable, most of all where that element is among its competing phases.", "The magnetic orders were compared without spin–orbit coupling, which is strong on Ir, and can change which is lowest.", "r²SCAN can give a metal moments that are too large, or that the real one lacks, and can choose the wrong order."], "values": {"mean_charges_e": {"Co": 0.33, "Ni": 0.08, "Ir": -0.66}, "charges_of_unlike_sites_e": {"Co1": 0.4, "Co2": 0.3, "Ni1": 0.06, "Ni2": 0.11}, "mean_basin_volumes_Å3": {"Co": 10.1, "Ni": 10.4, "Ir": 16.5}}, "structure": {"cell": {"a": 8.104, "b": 3.622, "c": 7.612, "beta": 110.31}, "sites": [["Co", "2a", 0, 0, 0], ["Co", "4i", 0.34, 0, 0.4471], ["Ni", "4i", -0.0004, 0, 0.6664], ["Ni", "4i", 0.3328, 0, 0.1112], ["Ir", "4i", 0.3299, 0, 0.7721]], "relaxed_in": "r²SCAN", "starting_structure": "a calculated one from the Alexandria database"}, "ground_state": {"method": "r²SCAN", "program": "our DFT code", "energy_above_hull_meV_per_atom": 28, "magnetic_order": "ferromagnetic"}, "run_times": {"this_property": ["Our DFT code, r²SCAN single point with Bader charges (9 atoms, 864 k-points, spin-polarised): 1.7 min on 16 vCPUs (Intel Xeon)."]}}